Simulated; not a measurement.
{"formula": "PdTe2", "space_group": "Cmce", "property": "surface energy and work function", "of": {"face": "(0 0 1)", "termination": "Te, with Pd at 1.38 Å beneath it as cut"}, "method": {"name": "r²SCAN+rVV10 on a slab", "program": "dft", "known_error": "In our r²SCAN tests, work functions were 0.2 eV too low on average and up to 0.7 (37 faces of 16 crystals), and five elements' mean surface energies within 21% of measurement; compounds' are untested."}, "notes": ["The surface stress is rough: in our test on one face of a metal, it went from 0.8 to 1.9 N/m with the mesh and the thickness.", "Layers, chains or molecules can stay where the learned potential left them, with forces under the limit, so the outer atoms' moves are unsure.", "The cut breaks no bond between nearest neighbours.", "The slab is bare and stoichiometric. A learned potential (PET-OMat) chose its cut and starting positions, from which r²SCAN+rVV10 relaxed it. A reconstruction may have been missed, and no other thickness was tried.", "The values leave out spin–orbit coupling."], "values": {"surface_energy_J_per_m2": 0.27, "cleavage_energy_meV_per_A2": 34.0, "work_function_eV": 4.7, "tensile_surface_stress_averaged_over_directions_N_per_m": 0.6, "outer_atoms_move_out_from_slab_middle_A": {"Te": -0.01}}, "structure": {"cell": {"a": 4.021, "b": 6.96, "c": 11.028}, "sites": [["Pd", "4a", 0, 0, 0], ["Te", "8f", 0, 0.1714, 0.3744]], "relaxed_in": "r²SCAN+rVV10", "starting_structure": "a calculated one from the Alexandria database", "slab": {"atoms": 6, "thickness_A": 11.0, "surface_cell": {"a": 4.02, "b": 4.02, "gamma": 60.0}}}, "ground_state": {"method": "r²SCAN+rVV10", "program": "dft", "energy_above_hull_meV_per_atom": 37, "magnetic_order": "none"}, "notes_on_the_results": {"notes": ["The remaining notes are on the crystal's structure and ground state.", "The crystal lies 37 meV per atom above another structure of this formula, a measured one (COD 2004955) in space group P-3m1."]}, "run_times": {"this_property": ["The learned potential PET-OMat, first guess at the structure, which DFT may not use (6 atoms): 8 s on 4 vCPUs (AMD EPYC).", "The learned potential PET-OMat, screening and relaxations of candidate slabs, 3 runs (at most 112 atoms): from 42 s (1 face) to 3.5 min (14 faces) on 16 vCPUs (AMD EPYC), summing to 5.2 min.", "r²SCAN+rVV10 relaxation in a fixed cell, 3 runs (cell with vacuum): from 8 s (6 atoms, 81 k-points, 4 steps) to 2.9 min (30 atoms, 36 k-points, 7 steps) on 16 vCPUs, summing to 4.1 min.", "r²SCAN+rVV10 single point (6 atoms, 196 k-points, cell with vacuum): 30 s on 4 vCPUs (Intel Xeon).", "r²SCAN+rVV10 single point, 5 runs: from 8 s (6 atoms, 1,176 k-points) to 2.3 min (30 atoms, 70 k-points, cell with vacuum) on 16 vCPUs, summing to 4.3 min.", "Together these used 3.7 vCPU-hours.", "These runs were for 3 cuts of its faces together."]}}